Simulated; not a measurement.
{"formula": "CsTlMn2Cl6", "space_group": "C2/c", "property": "band gap and magnetic moments under pressure", "method": {"name": "r²SCAN+U+rVV10 (U = 1.7 eV on Mn), from cells of slightly less and more volume with the shape and atoms relaxed, at 0 K", "program": "dft", "known_error": "In our tests of r²SCAN on nine mostly stiff crystals without moments, the gap's dE/d ln V was on average 1.0 eV from the measured one and its dE/dP 7 meV per GPa, though a soft crystal's error per GPa can be many times that, and those tests say nothing of a magnet's slopes."}, "notes": ["The slopes leave out spin–orbit coupling, which can change them.", "The remaining notes are on the crystal's structure and ground state.", "In our tests on five chlorides and bromides, the gap in r²SCAN with a U was up to 1.5 eV too narrow.", "With spin–orbit coupling a gap in r²SCAN+U+rVV10 is usually too narrow, so it needn't be nearer the real one than the gap without.", "r²SCAN+U+rVV10 can choose the wrong magnetic order, or give one to a crystal that really has none."], "caution": "Some of these results are doubtful; see the notes after them.", "structure": {"cell": {"a": 14.392, "b": 12.05, "c": 7.34, "beta": 107.11}, "sites": [["Cs", "4e", 0, 0.2004, 0.25], ["Tl", "4e", 0, 0.6421, 0.25], ["Mn", "8f", 0.2227, 0.0829, 0.7564], ["Cl", "8f", 0.1094, 0.4402, 0.1571], ["Cl", "8f", 0.1348, 0.0313, -0.0171], ["Cl", "8f", 0.1899, 0.2688, 0.6797]], "relaxed_in": "r²SCAN+U+rVV10 (U = 1.7 eV on Mn)", "starting_structure": "a calculated one from the Alexandria database"}, "values": {"gap_slope_with_pressure_meV_per_GPa": -13.0, "gap_slope_with_log_volume_eV": 0.12, "least_direct_gap_slope_with_log_volume_eV": 0.12, "log_moment_slope_with_log_volume": 0.01, "hydrostatic_bulk_modulus_GPa": 9.6}, "ground_state": {"method": "r²SCAN+U+rVV10", "program": "dft", "energy_above_hull_meV_per_atom": 107, "band_gap_eV": 4.18, "band_gap_with_spin_orbit_eV": 3.98, "magnetic_order": "antiferromagnetic"}, "notes_on_the_results": {"notes": ["With 2% less and more volume (steps of 0.02 in ln V), and the shape and atoms relaxed, in the same magnetic order, the pressure changes by +0.20 and −0.18 GPa, which is a bulk modulus of 9.6 GPa. Each 1% of volume changes a by 0.24%, b by 0.42% and c by 0.25%, and the angles too.", "The r²SCAN+U+rVV10 gap changes by +1 meV when squeezed and by +6 meV when stretched, so dE/d ln V is 0.12 eV and dE/dP is −13.0 meV per GPa. The two sides differ, so that slope is rough.", "The gap stays direct, so the least direct gap has nearly the same slope.", "The integral of the spin density's size, which is 0.99 μB per atom, changes by −0.02% when squeezed and by +0.02% when stretched, so d ln m/d ln V is 0.01.", "In this method a strain lowers the structure's energy, so it is mechanically unstable, and these results are for it with its symmetry kept.", "A slope of under 1 eV in the volume is within the method's error, so even its sign is unsure.", "The remaining notes are on the crystal's structure and ground state.", "The crystal's relaxation moved far from the starting structure."]}, "run_times": {"this_property": ["r²SCAN+U+rVV10 relaxation in a fixed cell, 9 runs (20 atoms, 75 k-points, spin-polarised): from 3.3 min (2 steps) to 16 min (8 steps) on 16 vCPUs, summing to 74 min.", "r²SCAN+U+rVV10 single point with band energies, 3 runs (20 atoms, 75 k-points, spin-polarised): from 2.2 min (bands at 27 k-points) to 2.8 min (bands at 25 k-points) on 16 vCPUs, summing to 7.5 min.", "Together these used 22 vCPU-hours."]}}